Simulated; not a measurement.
{"formula": "Ca6Au2P", "space_group": "P2_1/c", "property": "Bader charges", "method": {"name": "r²SCAN, with Bader's analysis of the density", "program": "our DFT code", "known_error": "In our tests on over 100 crystals, our DFT code's and VASP's mean charges of an element differed by 0.01 e in the median, and by about 0.3 e at most, in perchlorates, where our DFT code's match a calculation with all the electrons."}, "notes": ["Sites are numbered by element in the order of the structure's list, and are given only where an element's atoms differ by 0.05 e or more.", "A Bader charge is not an oxidation state: in a salt it's usually smaller, and in an alloy it also counts how the atoms share the space.", "Our own script averages the atoms' charges, and gives any maximum of the density on a bond between two like atoms of a non-metal or metalloid to those atoms.", "Electrons between the atoms, as in an electride, count as an atom's unless the density has a maximum there.", "The values leave out spin–orbit coupling."], "values": {"mean_charges_e": {"Ca": 1.22, "Au": -2.58, "P": -2.15}, "charges_of_unlike_sites_e": {"Ca1": 1.12, "Ca2": 1.28, "Ca3": 1.26}, "mean_basin_volumes_Å3": {"Ca": 20.2, "Au": 60.8, "P": 39.2}}, "structure": {"cell": {"a": 7.033, "b": 7.739, "c": 12.335, "beta": 122.88}, "sites": [["Ca", "4e", 0.0969, 0.047, 0.2471], ["Ca", "4e", 0.2378, 0.6863, 0.0713], ["Ca", "4e", 0.3911, 0.1777, 0.065], ["Au", "4e", 0.3068, 0.1086, 0.76], ["P", "2a", 0, 0, 0]], "relaxed_in": "r²SCAN", "starting_structure": "a calculated one from the Alexandria database"}, "ground_state": {"method": "r²SCAN", "program": "our DFT code", "energy_above_hull_meV_per_atom": 83, "magnetic_order": "none"}, "run_times": {"this_property": ["Our DFT code, r²SCAN single point with Bader charges (18 atoms, 168 k-points): 36 s on 16 vCPUs (Intel Xeon)."]}}